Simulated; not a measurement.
{"formula": "ZrSe3", "space_group": "P2_1/m", "property": "point defect", "of": {"defect": "S on Se's site", "site": ["Se", "2e", 0.737, 0.25, 0.4456]}, "method": {"name": "HSE06 supercell at one k-point, with the atoms held where r²SCAN+rVV10 left them after a search in PBEsol, and corrected for its size", "program": "VASP 6.6.1, with our DFT code for the band gap and the permittivities, and pydefect 0.10.1 for the correction", "known_error": "This sort of defect wasn't checked systematically, but donors' levels deeper than 0.1 eV were 0.3 eV from measured ones on average, and anion vacancies' 0.5 eV."}, "notes": ["Charges from +2 to −2 were calculated, in a supercell of 48 atoms whose images lie 10.3 Å apart. There, at one mean-value k-point, away from Γ, VASP relaxed 15 defect structures with PBEsol, and then, with r²SCAN+rVV10, the best at each charge that the defect held. A relaxation stops, often at its first step in the second functional, once it is predicted to gain under 4 meV more in the first or 8 meV in the second, and that gain is counted. One that runs out of steps may have up to 50 meV left. The size correction (after Kumagai and Oba) uses a static permittivity of 6.9 to 17.4 by axis. Of three sites it is on the one that is lowest at a charge of 0, by 0.10 and 0.12 eV in PBEsol. Its other charges were started only there, and on another site its levels may differ.", "VASP then ran HSE06 on one of the defect's structures and on the perfect cell, with the atoms held. Those are the states that were stable in r²SCAN or might become so, and the hybrid hasn't tested any other charge. The valence-band top is the perfect cell's highest level, moved by r²SCAN's step from its k-point to the true top, and the gap of 1.0 eV is HSE06's by our DFT code.", "An electron that might trap itself beside it wasn't sought. Only the nearest neighbours are listed, so longer bonds may be left out."], "caution": "The crystal's structure or ground state is in some doubt; see the notes after the results.", "values": {"host_band_gap_eV": 1.04, "stable_charges": [0], "transition_levels": []}, "structure": {"cell": {"a": 5.438, "b": 3.762, "c": 9.494, "beta": 97.56}, "sites": [["Zr", "2e", 0.2144, 0.25, 0.3435], ["Se", "2e", 0.0446, 0.25, 0.8267], ["Se", "2e", 0.6141, 0.25, 0.8326], ["Se", "2e", 0.737, 0.25, 0.4456]], "relaxed_in": "r²SCAN+rVV10", "starting_structure": "a measured one from the Crystallography Open Database"}, "ground_state": {"method": "r²SCAN+rVV10", "program": "our DFT code", "energy_above_hull_meV_per_atom": 0, "magnetic_order": "none"}, "notes_on_the_results": {"notes": ["The defect is neutral at every Fermi level, with no level found in the gap. No positive state was found to be stable in the gap. No negative state was found to be stable in the gap.", "Counting from the valence-band top, the study from r²SCAN+rVV10's energies, in the same gap, has no level in the gap.", "At a charge of 0, it has 4 Zr at 2.63 to 2.86 Å, where Se had 4 Zr at 2.73 to 2.89 Å.", "The remaining notes are on the crystal's structure and ground state.", "At its size, the gap in r²SCAN+rVV10 is typically 20 to 40% too narrow, by our tests, and can be under half the real one."]}, "run_times": {"this_property": ["Our DFT code, r²SCAN single point, 2 runs (8 atoms): 15 s (48 k-points) and 20 s (210 k-points) on 4 vCPUs (Intel Xeon).", "Our DFT code, r²SCAN single point with band energies (8 atoms, 120 k-points, bands at 191 k-points): 21 s on 16 vCPUs (Intel Xeon).", "Our DFT code, r²SCAN single point with band energies, 4 runs (8 atoms, 120 k-points): from 7 s (bands at 4 k-points) to 17 s (bands at 29 k-points) on 4 vCPUs, summing to 49 s.", "Our DFT code, HSE06 single point with band energies (8 atoms, 80 k-points, bands at 4 k-points): 56 s on 16 vCPUs (AMD EPYC).", "Our DFT code, r²SCAN DFPT Γ-point phonons, permittivity and Born charges with their ground state (8 atoms, 120 k-points, 480-point k-mesh for the density and further k-points of its own for the field's response): 7.6 min on 16 vCPUs (Intel Xeon).", "pydefect, finite-size charge corrections, 12 runs: 3 s each on 4 vCPUs (AMD EPYC), summing to 36 s.", "Its runs, timed or not, include those on the perfect crystal, and the semilocal search for the defect's structures."]}}